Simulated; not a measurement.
{"formula": "Ag2Se", "space_group": "P2_12_12_1", "property": "Seebeck coefficient against doping and temperature", "of": {"carriers": "electrons"}, "method": {"name": "Boltzmann equation at a constant relaxation time, on HSE06's bands with spin–orbit coupling, as our own script fitted them to its levels and r²SCAN's", "program": "The DFT code and BoltzTraP2 26.3.1", "known_error": "In our tests on five undoped semimetals at 300 K, it had the wrong sign in two, and missed the measured coefficients by 8 to 79 μV/K, while it gave another, Fe₂VAl, a false gap of about 1 eV. In later tests with the DFT code on ScAs and WSi₂, whose bands overlap by over 1 eV, it had the right signs, and missed their small coefficients by up to 7 μV/K. In our tests on 16 doped crystals with gaps under 1 eV in r²SCAN, it missed 66 measured coefficients by 20 μV/K in the median, and nine in ten by under 70."}, "notes": ["BoltzTraP2 interpolated the bands from 250 k-points that symmetry leaves distinct, and misses further points near the edges by about 2 meV.", "Each mass is that of one parabolic band with as many electrons and the same conductivity or Seebeck coefficient. Those are of the electrons alone, and count the undoped crystal's own among them.", "The values without an axis are for grains of all orientations side by side.", "While one sign of carrier conducts, the coefficient depends on how the relaxation time changes with energy, and not on its length. The second set of values has scattering in proportion to the density of states, which in doped crystals missed measurements by more, nearly always falling short, and sometimes had the wrong sign. Among undoped semimetals it had the measured sign in CoSi, NbP, NbAs, TaAs and ScAs, but on r²SCAN's bands not in Fe₂VAl.", "Doping only moves the Fermi level in the static crystal's bands, which is crude at 10²¹ per cm³. Phonon drag and polarons are left out, and whether the crystal can be so doped or so heated isn't calculated.", "The remaining notes are on the crystal's structure and ground state.", "r²SCAN puts Cu's and Ag's filled d levels too high, so such a compound's gap is typically 0.6 to 1.1 eV too narrow, and can close."], "caution": "Some of these results are doubtful; see the notes after them.", "structure": {"cell": {"a": 4.441, "b": 7.067, "c": 7.691}, "sites": [["Ag", "4a", 0.0204, 0.2313, 0.3757], ["Ag", "4a", 0.1861, 0.6181, 0.5564], ["Se", "4a", 0.1209, 0.9931, 0.6618]], "relaxed_in": "r²SCAN", "starting_structure": "a measured one from the Crystallography Open Database"}, "values": {"net_doping_per_cm3": [1e+18, 1e+19, 1e+20, 1e+21], "seebeck_coefficient_microvolt_per_K": {"300 K": [-59, -72, -20, null], "600 K": [-47, -59, -40, null], "900 K": [-43, -52, -58, null]}, "seebeck_coefficient_with_scattering_by_density_of_states_microvolt_per_K": {"300 K": [-131, -76, -5, null], "600 K": [-84, -64, -8, null], "900 K": [-62, -53, -12, null]}, "seebeck_coefficient_by_axis_microvolt_per_K": {"a": {"300 K": [35, -58, -24, null], "600 K": [19, -23, -46, null], "900 K": [4, -18, -66, null]}, "b": {"300 K": [-102, -79, -19, null], "600 K": [-69, -72, -38, null], "900 K": [-52, -60, -54, null]}, "c": {"300 K": [-75, -71, -19, null], "600 K": [-68, -68, -38, null], "900 K": [-66, -68, -55, null]}}, "conductivity_over_relaxation_time_1e18_per_ohm_m_s": {"300 K": [1.7, 2.8, 15, null], "600 K": [3.7, 4.3, 14, null], "900 K": [5.8, 6.2, 14, null]}, "conductivity_over_relaxation_time_by_axis_1e18_per_ohm_m_s": {"a": {"300 K": [1.2, 1.6, 11, null], "600 K": [2.8, 2.9, 11, null], "900 K": [4.5, 4.7, 11, null]}, "b": {"300 K": [1.9, 3.3, 17, null], "600 K": [4.2, 5.0, 17, null], "900 K": [6.8, 7.3, 17, null]}, "c": {"300 K": [2.1, 3.4, 16, null], "600 K": [4.2, 4.9, 15, null], "900 K": [6.2, 6.7, 15, null]}}, "undoped_seebeck_coefficient_microvolt_per_K": {"300 K": -54, "600 K": -45, "900 K": -41}, "undoped_seebeck_coefficient_with_scattering_by_density_of_states_microvolt_per_K": {"300 K": -136, "600 K": -86, "900 K": -63}, "undoped_seebeck_coefficient_by_axis_microvolt_per_K": {"a": {"300 K": 47, "600 K": 24, "900 K": 6}, "b": {"300 K": -102, "600 K": -68, "900 K": -51}, "c": {"300 K": -73, "600 K": -67, "900 K": -65}}, "undoped_conductivity_over_relaxation_time_1e18_per_ohm_m_s": {"300 K": 1.7, "600 K": 3.7, "900 K": 5.8}, "undoped_conductivity_over_relaxation_time_by_axis_1e18_per_ohm_m_s": {"a": {"300 K": 1.2, "600 K": 2.8, "900 K": 4.5}, "b": {"300 K": 1.8, "600 K": 4.2, "900 K": 6.7}, "c": {"300 K": 2.0, "600 K": 4.1, "900 K": 6.2}}, "undoped_carriers_of_each_sign_per_cm3": {"300 K": 5.9e+18, "600 K": 1.4e+19, "900 K": 2.6e+19}, "fermi_level_above_the_conduction_band_bottom_eV": {"300 K": [0.04, 0.08, 0.47, null], "600 K": [0.1, 0.12, 0.46, null], "900 K": [0.16, 0.18, 0.45, null]}, "conductivity_mass_in_electron_masses": {"300 K": [0.12, 0.12, 0.19, null], "600 K": [0.12, 0.13, 0.19, null], "900 K": [0.14, 0.15, 0.2, null]}, "seebeck_mass_in_electron_masses": {"300 K": [0.18, 0.15, 0.15, null], "600 K": [0.12, 0.12, 0.14, null], "900 K": [0.12, 0.12, 0.14, null]}, "highest_power_factor_over_relaxation_time_1e10_W_per_m_K2_s": {"300 K": 1.4, "600 K": 2.4, "900 K": 4.7}, "doping_at_that_power_factor_per_cm3": {"300 K": 1e+19, "600 K": 8e+19, "900 K": 1e+20}, "seebeck_coefficient_at_that_power_factor_microvolt_per_K": {"300 K": -73, "600 K": -44, "900 K": -58}, "overlap_of_these_bands_eV": 0.01}, "ground_state": {"method": "r²SCAN", "program": "dft", "energy_above_hull_meV_per_atom": 0, "magnetic_order": "none"}, "notes_on_the_results": {"notes": ["The bands are r²SCAN's, corrected by a fit to HSE06's own levels at 51 k-points. Near the edges the fit misses a point that is left out of it by about 10 meV, on average.", "The bands have next to no gap or overlap, against an overlap of 0.08 eV in r²SCAN with spin–orbit coupling. A narrow gap or an overlap can change much with the method, and these results with it. HSE06 was made self-consistent on a thin k-mesh, which can widen a narrow gap by about 0.05 eV.", "Within 0.3 eV of their bottom, the conduction bands have minima at a point near k = (0.05, 0, 0) (2 valleys, in one spin–orbit branch) and at Γ (one valley, in one spin–orbit branch, 0.01 eV higher). Here k is in the reciprocal axes of the conventional cell. Near the valence band's top the fit misses one of HSE06's own levels by 36 meV. Valleys with a barrier of under 15 meV between them count as one. Where the coupling parts the spins, a valley that is named for a point may lie beside it.", "If the real crystal has a gap, even HSE06 may leave it too narrow or closed, since the structure was relaxed without one, which can move the bonds that set it.", "The undoped crystal's own electrons and holes change the coefficient by 10 μV/K or more up to 10¹⁹ per cm³ at 300 K, up to 10¹⁹ at 600 K and up to 10¹⁹ at 900 K, and the second set's often at heavier doping and lower temperature too. Those values hang on the overlap, and on giving electrons and holes the same relaxation time.", "The undoped values hang on the overlap, and the coefficient above all on the assumption that electrons and holes have the same relaxation time.", "A null Seebeck coefficient at one doping is where the Fermi level would lie over 0.5 eV beyond the overlap, which wasn't calculated.", "The highest power factor is sought among the dopings of 10¹⁷ to 10²¹ per cm³ that give the coefficient the carriers' own sign, and leave the Fermi level within 0.5 eV of the overlap. At 300, 600 and 900 K its coefficient is under 100 μV/K in size, so the carriers' own conduction of heat would leave a poor thermoelectric."]}, "run_times": {"this_property": ["r²SCAN+SOC single point with band energies, 9 runs (12 atoms, 224 k-points): from 43 s (bands at 9 k-points) to 77 s (bands at 54 k-points) on 16 vCPUs (AMD EPYC), summing to 8.4 min.", "Gaussian-process model of a hybrid's correction to the bands, 4 runs: 2 s each on 4 vCPUs (AMD EPYC), summing to 8 s.", "HSE06+SOC single point with band energies, 6 runs (12 atoms, 16 k-points, light settings): from 93 s to 1.9 min (both of those: bands at 6 k-points) on 32 vCPUs (AMD EPYC), summing to 11 min.", "BoltzTraP2, band interpolation and Boltzmann transport (12 atoms, 14 bands, 250 irreducible k-points): 12 s on 4 vCPUs (AMD EPYC).", "BoltzTraP2, band interpolation and search for valleys (12 atoms, 14 bands, 250 irreducible k-points): 9 s on 4 vCPUs (AMD EPYC).", "Together these used 8.1 vCPU-hours."]}}